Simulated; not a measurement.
{"formula": "LaYIn", "space_group": "P6_3/mmc", "property": "optical response and colour of a metal", "method": {"name": "r²SCAN", "program": "dft", "known_error": "In our tests on 21 metals, its reflectance near 633 nm missed the measured one by 4 percentage points in the median, but by 19 to 28 in copper, TiN and AuAl₂, and in an earlier test by 38 in VN."}, "notes": ["The spectrum is that of independent particles, without local fields or spin–orbit coupling. The free electrons' damping isn't calculated, but taken as 0.1 eV. The transitions between bands are smeared by 0.1 eV, and their lifetimes, which would smooth peaks and dips, are left out.", "A reflectance is a flat surface's at normal incidence, and the colour is that of its mirror reflection in daylight. They and ε are means over polarisations. The film is free-standing and has that mean ε, and the sunlight is AM1.5G. The sphere is far smaller than the wavelength, and a value for a range is a mean over photon energy. The dip is the lowest clear local minimum from 390 to 750 nm, and its place is only rough.", "These are the figures of the magnetic order that is given, and can change much with that order. The plasma energy and colour can be far off if the moments are false. r²SCAN misplaces the f levels of La, so the transitions from or to them are unreliable.", "The lowest plasmon is taken as the first energy at which ε₁ rises through zero with an ε₂ under 2, or under 5 if that zero is sharp. The strongest peak of energy loss can lie far higher. Over 8 eV ε₁ often grazes zero, so the plasmon can be many eV wide, and another zero could have counted. Its energy hasn't been tested against measurement."], "caution": "The crystal's structure or ground state is in some doubt; see the notes after the results.", "values": {"unscreened_plasma_energy_of_free_electrons_eV": 3.01, "least_unscreened_plasma_energy_over_polarisations_eV": 2.69, "polarisation_of_plasmon_and_onset": "along c", "lowest_plasmon_eV": 12.05, "interband_onset_eV": null, "reflectance_percent": {"450 nm": 49, "550 nm": 51, "633 nm": 53, "650 nm": 53}, "permittivity_at_633_nm": {"ε1": -0.19, "ε2": 19}, "dip_in_reflectance": {"wavelength_nm": 740, "reflectance_percent": 50}, "interband_ε2": {"0.5 eV": 34, "0.75 eV": 36, "1 eV": 29, "1.25 eV": 26, "1.5 eV": 19, "2 eV": 19, "3 eV": 11, "5 eV": 5.7}, "plasmonic_quality_−ε1/ε2_at_633_nm": 0.01, "colour_CIELAB": {"L*": 77, "a*": 2, "b*": 3, "C*": 3}, "sunlight_absorbed_by_an_opaque_piece_percent": 46, "daylight_through_a_10_nm_film_percent": 28, "width_of_hyperbolic_range_eV": 0.0, "absorption_of_a_small_sphere_in_water_um2_per_um3": {"400 to 700 nm": 19, "700 to 1350 nm": 6.2}, "mean_interband_ε2_from_800_to_2500_nm": 28}, "structure": {"cell": {"a": 5.533, "c": 6.944}, "sites": [["La", "2a", 0, 0, 0], ["Y", "2c", "1/3", "2/3", 0.25], ["In", "2d", "1/3", "2/3", 0.75]], "relaxed_in": "r²SCAN", "starting_structure": "a calculated one from the Alexandria database"}, "ground_state": {"method": "r²SCAN", "program": "dft", "energy_above_hull_meV_per_atom": 26, "magnetic_order": "ferromagnetic"}, "notes_on_the_results": {"notes": ["The free electrons' plasma energy is 3.01 eV (2.7 across c and 3.6 along c). The plasmon is given for light polarised along c, where the crystal conducts best. That polarisation's ε₁ first rises through zero at 1.48 eV, but with an ε₂ of 16 that is too damped to count as a plasmon. The lowest zero that is sharp, or has little loss, is the plasmon at 12.05 eV.", "Up to 8 eV, the mean ε₂ of the transitions between bands has a local peak of 11 at 4.3 eV. For light polarised along c, the ε₂ of the transitions between bands is already over 1 at 0.3 eV, the lowest energy that is looked at, so no onset is given. A clear window, in which it stays under 1 just above the plasmon, is looked for only where the plasmon lies under 5 eV.", "At 633 nm, by axis, ε is 2.1 + 19i across c and −4.8 + 21i along c. Depending on the polarisation, it reflects 51% across c and 59% along c, a contrast of 9 points by the unrounded values.", "The absorption of a small sphere of it in water has no strong, clear peak between 0.5 and 5 eV, but rises to 93 μm² per μm³ by 5 eV. The sphere's plasmon needs ε₁ near −3.5 and a small ε₂.", "From 0.48 eV to 1.32 eV, ε₁ is negative for one polarisation and positive for another, and that is the widest of several such stretches. But to count as hyperbolic it has to be larger in size than ε₂ in both, and no such range is 0.05 eV wide. Within that stretch it comes nearest at 0.65 eV, where ε is 11 + 35i across c and −14 + 42i along c.", "The remaining notes are on the crystal's structure and ground state.", "DFT often gives a metal weak moments that the real one lacks, so this one's may not be real."]}, "run_times": {"this_property": ["r²SCAN single point with independent-particle optics (6 atoms, 700 k-points, 122 bands, k·p interpolation between the k-points, spin-polarised): 1.7 min on 4 vCPUs (AMD EPYC)."]}}